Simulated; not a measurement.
{"formula": "Sc3MgZr2", "space_group": "P4/mmm", "property": "Bader charges", "method": {"name": "r²SCAN, with Bader's analysis of the density", "program": "our DFT code", "known_error": "In our tests on over 100 crystals, our DFT code's and VASP's mean charges of an element differed by 0.01 e in the median, and by about 0.3 e at most, in perchlorates, where our DFT code's match a calculation with all the electrons."}, "notes": ["A Bader charge is not an oxidation state: in a salt it's usually smaller, and in an alloy it also counts how the atoms share the space.", "Our own script averages the atoms' charges, and gives any maximum of the density on a bond between two like atoms of a non-metal or metalloid to those atoms.", "Electrons between the atoms, as in an electride, count as an atom's unless the density has a maximum there."], "structure": {"cell": {"a": 3.252, "c": 13.495}, "sites": [["Sc", "1a", 0, 0, 0], ["Sc", "2g", 0, 0, 0.3309], ["Mg", "1d", 0.5, 0.5, 0.5], ["Zr", "2h", 0.5, 0.5, 0.1707]], "relaxed_in": "r²SCAN", "starting_structure": "a calculated one from the Alexandria database"}, "values": {"mean_charges_e": {"Sc": 1.0, "Mg": -0.56, "Zr": -1.22}, "mean_basin_volumes_Å3": {"Sc": 16.0, "Mg": 26.9, "Zr": 33.8}}, "ground_state": {"method": "r²SCAN", "program": "our DFT code", "energy_above_hull_meV_per_atom": 21, "magnetic_order": "none"}, "run_times": {"this_property": ["Our DFT code, r²SCAN single point with Bader charges (6 atoms, 676 k-points): 18 s on 4 vCPUs (AMD EPYC)."]}}